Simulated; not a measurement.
{"formula": "TlPb2YBr8", "space_group": "P2/m", "property": "electric field gradients and quadrupole couplings", "method": {"name": "r²SCAN+rVV10", "program": "dft", "known_error": "In our tests on 74 crystals, 83 quadrupole couplings of various elements lay typically 10% from the measured ones, and within 25% four times in five, though small ones can be far off."}, "notes": ["The gradients are for atoms at rest. Vzz is the tensor's principal value of largest size. A coupling is the size of eQVzz/h, for the isotope's tabulated quadrupole moment Q (Stone, IAEA, INDC(NDS)-0833, 2021). A site's number counts its element's sites in the structure's order.", "Spin–orbit coupling is left out, which can move the gradients at and beside Tl and Pb. In our tests it moved some heavy elements' by next to nothing, and Bi's in Bi₂Se₃ by over half.", "We haven't compared a gradient at Tl and Pb with measurement, so the known error doesn't cover it.", "The remaining notes are on the crystal's structure and ground state.", "The gap of a halide in r²SCAN+rVV10 is typically 25 to 35% too narrow, by our tests.", "With spin–orbit coupling a gap in r²SCAN+rVV10 is usually too narrow, so it needn't be nearer the real one than the gap without."], "values": {"sites": {"Tl": {"Vzz_1e21_V_per_m2": 5.24, "asymmetry": 0.48}, "Pb": {"Vzz_1e21_V_per_m2": -8.83, "asymmetry": 0.52}, "Y": {"Vzz_1e21_V_per_m2": 1.74, "asymmetry": 0.53}, "Br1": {"Vzz_1e21_V_per_m2": -15.5, "asymmetry": 0.55, "Vzz_axis": "at 85° to its shortest bond (to Pb)", "isotope": "79Br", "quadrupole_coupling_size_MHz": 116, "highest_NQR_line_MHz": 60.6}, "Br2": {"Vzz_1e21_V_per_m2": -15.2, "asymmetry": 0.67, "Vzz_axis": "at 78° to its shortest bond (to Y)", "isotope": "79Br", "quadrupole_coupling_size_MHz": 114, "highest_NQR_line_MHz": 60.9}, "Br3": {"Vzz_1e21_V_per_m2": 14.2, "asymmetry": 0.68, "Vzz_axis": "at 29° to its shortest bond (to Y)", "isotope": "79Br", "quadrupole_coupling_size_MHz": 106, "highest_NQR_line_MHz": 56.9}}}, "structure": {"cell": {"a": 6.733, "b": 9.066, "c": 7.085, "beta": 90.71}, "sites": [["Tl", "1a", 0, 0, 0], ["Pb", "2l", 0.5, 0.2499, 0.5], ["Y", "1b", 0, 0.5, 0], ["Br", "2m", 0.2558, 0, 0.6234], ["Br", "2n", 0.2267, 0.5, 0.6672], ["Br", "4o", 0.2516, 0.2819, 0.1434]], "relaxed_in": "r²SCAN+rVV10", "starting_structure": "a calculated one from the Alexandria database"}, "ground_state": {"method": "r²SCAN+rVV10", "program": "dft", "energy_above_hull_meV_per_atom": 63, "magnetic_order": "none"}, "notes_on_the_results": {"notes": ["By Löwdin's projections, Br1's p orbital along the axis of Vzz holds 1.91 electrons, and the two across it 1.73 each on average; Br2's p orbital along the axis of Vzz holds 1.90 electrons, and the two across it 1.76 each on average; Br3's p orbital along the axis of Vzz holds 1.71 electrons, and the two across it 1.85 each on average. These counts move charge from anions to cations, so they compare only between sites with like neighbours, and to about 0.03 electron. In our tests an imbalance of under 0.2 electron followed the gradient poorly."]}, "run_times": {"this_property": ["r²SCAN+rVV10 single point with electric field gradients (12 atoms, 96 k-points): 12 s on 16 vCPUs (Intel Xeon).", "r²SCAN+rVV10 single point (12 atoms, 96 k-points): 22 s on 16 vCPUs (Intel Xeon).", "Together these used 9.1 vCPU-minutes."]}}